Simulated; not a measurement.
{"formula": "WB2", "space_group": "P6_3/mmc", "property": "the elastic constants, and the bulk, shear and Young's moduli", "method": {"name": "small strains, starting from the crystal as relaxed in PBE+D3", "program": "our DFT code", "run_in": "PBE+D3", "as_run": ["Our DFT code strained the relaxed crystal, in PBE+D3."], "in_general": "The cell is strained slightly along each independent direction, its atoms are relaxed, and the elastic constants are read from the stresses, in the ground state's own method and magnetic order. The moduli are Hill's means for a dense polycrystal at 0 K. They say how a perfect crystal gives at first, and nothing of when it yields or breaks. Our DFT code, VASP or ABINIT gives the forces and stresses, and our own scripts fit the constants to them. Outside our DFT code they also relax the atoms, and they correct VASP's stress for its cutoff.", "caveats": ["This compound was long called W₂B₅, but is now known to be W₂B₄."]}, "notes": ["Our DFT code strained the relaxed crystal, in PBE+D3."], "values": {"bulk_modulus_in_GPa": 338, "shear_modulus_in_GPa": 237, "Young's_modulus_in_GPa": 576}, "structure": {"cell": {"a": 2.993, "c": 13.97}, "sites": [["W", "4f", "1/3", "2/3", 0.6352], ["B", "2b", 0, 0, 0.25], ["B", "2c", "1/3", "2/3", 0.25], ["B", "4f", "1/3", "2/3", 0.023]], "relaxed_in": "PBE+D3", "starting_structure": "a calculated one from the Materials Project"}, "notes_on_the_results": {"notes": ["Elastic constants in GPa (atoms relaxed under strains of about 2%, x along a and y in the plane of a and b): C₁₁ = 620, C₁₂ = 153, C₁₃ = 199, C₃₃ = 709, C₄₄ = 243.", "A polycrystal, by Hill's mean: bulk modulus 338 GPa, shear modulus 237 GPa, Young's modulus 576 GPa, Poisson's ratio 0.22."]}, "run_times": {"this_calculation": ["Our DFT code, PBE+D3 relaxation in a fixed cell for the elastic constants, 4 runs (12 atoms, 2,645 k-points): from 10 s to 57 s (both of those: 4 steps) on 16 vCPUs, summing to 1.9 min."]}}